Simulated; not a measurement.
{"formula": "Na2CaHgSb2", "space_group": "Pmc2_1", "property": "effective masses", "method": {"name": "r²SCAN+rVV10 without spin–orbit coupling or phonons, as the bare bands' conductivity masses, averaged over each edge's carriers at 300 K", "program": "The DFT code and BoltzTraP2 26.3.1", "known_error": "In our tests against HSE06 with spin–orbit coupling, r²SCAN's mean masses were 8% off for the electrons of 12 semiconductors and 13% off for the holes of nine, which were mostly too light."}, "notes": ["A carrier's mass is the harmonic mean over directions.", "The distance to the next band is the least at one k-point, among the states within 0.1 eV of the edge.", "Spin–orbit coupling on its heavy atoms can change the masses markedly.", "Coordinates of k are in the reciprocal axes of the conventional cell.", "The remaining notes are on the crystal's structure and ground state.", "The ground state's two gaps alone don't show whether spin–orbit coupling has inverted the bands.", "With spin–orbit coupling a gap in r²SCAN+rVV10 is usually too narrow, unless the bands are inverted, so it needn't be nearer the real one than the gap without."], "caution": "Some of these results are doubtful; see the notes after them.", "values": {"electron_mass_mₑ": 0.12, "electron_masses_by_direction_mₑ": {"along a": 0.08, "along c": 0.11, "along b": 0.24}, "electron_density_of_states_mass_mₑ": 0.11, "effective_density_of_conduction_states_at_300_K_per_cm3": 9.3e+17, "conduction_bottom_at": "Γ", "distance_to_the_next_conduction_band_eV": 0.31, "hole_mass_mₑ": 0.3, "hole_masses_by_direction_mₑ": {"along a": 0.11, "along c": 0.92, "along b": 25}, "hole_density_of_states_mass_mₑ": 0.96, "effective_density_of_valence_states_at_300_K_per_cm3": 2.3e+19, "valence_top_at": "zone-boundary point k = (0, 0.5, 0)", "distance_to_the_next_valence_band_eV": 0.13}, "structure": {"cell": {"a": 4.638, "b": 9.068, "c": 7.805}, "sites": [["Na", "2a", 0, 0.1727, 0], ["Na", "2b", 0.5, 0.076, 0.3187], ["Ca", "2a", 0, 0.4454, 0.378], ["Hg", "2b", 0.5, 0.3083, 0.7218], ["Sb", "2a", 0, 0.1544, 0.602], ["Sb", "2b", 0.5, 0.3802, 0.0962]], "relaxed_in": "r²SCAN+rVV10", "starting_structure": "a calculated one from the Alexandria database"}, "ground_state": {"method": "r²SCAN+rVV10", "program": "dft", "energy_above_hull_meV_per_atom": 0, "magnetic_order": "none"}, "notes_on_the_results": {"notes": ["Spin–orbit coupling may invert these bands, which would make these masses false.", "The remaining notes are on the crystal's structure and ground state.", "In r²SCAN+rVV10, a gap as narrow as this crystal's is often half the real one, or less."]}, "run_times": {"this_property": ["r²SCAN+rVV10 single point with band energies, 6 runs (12 atoms, 72 k-points): from 13 s (bands at 251 k-points) to 1.8 min (bands at 253 k-points) on 16 vCPUs, summing to 5.2 min.", "BoltzTraP2, band interpolation and Boltzmann transport (12 atoms, 5 bands, 656 irreducible k-points): 12 s on 4 vCPUs (AMD EPYC).", "Together these used 85 vCPU-minutes."]}}